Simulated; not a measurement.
{"formula": "CoSe2", "space_group": "Pa-3", "property": "electron–phonon coupling and superconductivity", "method": {"name": "An attempt at harmonic phonons and their coupling to the electrons by linear response in r²SCAN, without spin–orbit coupling, and then at the isotropic Eliashberg equations, with an assumed μ* of 0.13, the conventional value (arXiv:cond-mat/9604124), which we take at the phonons' root mean square energy", "program": "dft", "known_error": "In our tests on 39 superconductors it gave 0.3 to 5.5 times the measured transition temperature, and typically 1.3 times, on 20 its λ was typically 1.5 times the value inferred from experiment, and a few metals that hardly superconduct, or don't, got transitions of up to 12 K."}, "notes": ["Spin fluctuations are left out, and if they are strong here they would lower the transition, or remove it.", "The remaining notes are on the crystal's structure and ground state.", "A real form can lie above another if it is made at high pressure or temperature. DFT can also misrank two forms, as r²SCAN puts rutile above anatase, and hcp Co above bcc.", "Without a U, r²SCAN can turn an insulating sulfide or selenide with moments into a metal, as r²SCAN did GaV₄S₈ in our tests, though most such metals had no gap in HSE06 either.", "r²SCAN can give a metal moments that are too large, or that the real one lacks, and can choose the wrong order."], "caution": "Some of these results are doubtful; see the notes after them.", "structure": {"cell": {"a": 5.886}, "sites": [["Co", "4a", 0, 0, 0], ["Se", "8c", 0.381, 0.381, 0.381]], "relaxed_in": "r²SCAN", "starting_structure": "a measured one from the Crystallography Open Database"}, "values": {"electron_phonon_coupling_lambda": null, "superconducting_temperature_K": null}, "measured": ["The measured Sommerfeld coefficient is 18 mJ/K² per mole of formula units, from the heat capacity, on a single crystal (Teruya et al., International Conference on Strongly Correlated Electron Systems, 2017).", "A measured coefficient includes the enhancement of the electrons' mass by phonons and by spin fluctuations."], "ground_state": {"method": "r²SCAN", "program": "dft", "energy_above_hull_meV_per_atom": 10, "magnetic_order": "ferromagnetic"}, "notes_on_the_results": {"notes": ["No value is given. The ground state has moments, which a run in PBEsol didn't keep, and this calculation is of the crystal without them.", "The run for the linear response has 3.3 times as many states at the Fermi level as the ground state's, so its coupling could be that of another state. Relaxed again, its volume is 4.1% smaller. The run's numbers follow all the same. They may be far off.", "The DFT code relaxed the crystal again in r²SCAN, where its volume is 4.1% smaller. Linear response gave its harmonic phonons and their coupling to the electrons, on a mesh that stands for a supercell 12 Å wide. The electrons' smearing of 0.4 eV, with which the phonons were calculated, can hide a weak charge-density wave. For the sums over the Fermi surface, the phonons and their coupling were interpolated onto a much denser mesh.", "Coupling: λ = 0.55, with 0.86 states per eV per atom at r²SCAN's Fermi level. The density of states is averaged over much less than 0.1 eV, and a mean over that range differs from it. The phonons that couple have a logarithmic mean of 19.2 meV and a root mean square of 21.1 meV, so λ⟨ω²⟩ = 246 meV². That product goes inversely as the mass of the atoms that move, so it weighs light atoms most, and compares the strength of scattering only between crystals of like masses. The highest phonon is 31.8 meV.", "Phonons under 20.0 meV give half of λ. By wavevector, the 49% of the zone that couples most strongly gives half. The three lowest of the 36 branches give 12%. By the atoms that move, Co gives 0.16 and Se gives 0.40.", "Transition: the isotropic Eliashberg equations give 2.4 K with an assumed repulsion of μ* = 0.13 at the phonons' root mean square energy, 3.8 K with 0.10 and 1.4 K with 0.16. McMillan's formula gives 2.6 K, and Allen and Dynes's 2.7 K.", "The anisotropic equations, which let the gap vary over the Fermi surface as it can in a clean crystal, and follow the density of states away from the Fermi level, give 3.6 K. At a quarter of that temperature, the middle 90% of the states at the Fermi level have gaps of 0.17 to 0.68 meV, a spread of 106% of their mean.", "The coupling makes the electrons 1 + λ = 1.55 times as heavy, and with that their heat capacity over the temperature is γ = 9.51 mJ/(mol K²) per formula unit. The bands alone give a plasma energy of E = 3.7 eV and a Fermi speed of v = 0.31 × 10⁶ m/s, in the mean over directions. Without defects, the London penetration depth is then ħc√(1 + λ)/E = 67 nm. Mitrović's fit gives a superconducting gap of Δ = 0.369 meV for the isotropic transition, and so a coherence length of ħv/(πΔ(1 + λ)) = 114 nm.", "With an eighth of the points on the mesh for the Fermi surface, λ comes out 2% lower, and the transition 0.2 K lower. The full mesh's density of states is within 3% of the converged one. The phonons' own mesh wasn't refined.", "The remaining notes are on the crystal's structure and ground state.", "The crystal lies 10 meV per atom above another structure of this formula, one from the Materials Project in space group Pnnm.", "The Co ions lie on a symmetry axis and, by a rough count from the net moment, may have their d level partly filled, and no run started from a Jahn–Teller distortion that alternates from ion to ion. So r²SCAN could have missed a gap that needs such a distortion, or an order of the orbitals or charges."]}, "run_times": {"this_property": ["r²SCAN single point, 2 runs (12 atoms): 4 s (54 k-points) and 10 s (432 k-points) on 4 vCPUs (AMD EPYC).", "r²SCAN relaxation (12 atoms, 250 k-points, 5 steps): 8 s on 16 vCPUs (AMD EPYC).", "r²SCAN DFPT electron–phonon coupling with its ground state, Boltzmann resistivity and Eliashberg equations (12 atoms, 6×6×6 k-mesh, 2×2×2 q-mesh, 14×14×14 fine k- and q-mesh): 9.9 min on 60 vCPUs (Intel Xeon).", "Together these used 10 vCPU-hours."]}}